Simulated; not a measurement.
{"fragment": "SiH2CH3", "formula": "SiCH5", "face": "IrSi(011)", "about": "Part of a network of reactions for the thermal atomic layer deposition of IrSi on itself. The slab was cut from the crystal at rev-vdW-DF2's lattice (a = 5.556, b = 3.295, c = 6.265 Å), and is 7.4 Å thick, with its lowest 50% of atoms held and Si outermost. In rev-vdW-DF2 it had the lowest surface energy, by only 1 to 3%, of 38 endings of 9 low-index faces that aren't polar, each in its smallest cell, at chemical potentials midway between those of the film's equilibria with its two neighbouring solids. In rev-vdW-DF2's tests of this slab with Cl, CO and an adatom, a finer k-mesh than the energies' moved an energy of adsorption by up to 0.03 eV (1.6%), and more held layers by 0.07 eV (4.1%), where the percentages are of those energies' mean size.", "method": "Plane-wave PAW DFT. rev-vdW-DF2 made the structures and vibrations, from starts that learned potentials proposed, and r²SCAN+rVV10, optB88-vdW and RPBE are single points on those structures. optB88-vdW is close kin to rev-vdW-DF2, so their agreement shows little, and RPBE has no dispersion, so it binds large fragments too weakly. A star marks what is adsorbed. Each fragment is alone in its cell on a clean face, where a film that grows is crowded and rough. Energies are electronic, with no zero-point energy unless they say so. The slab is Ir48Si48, with its lowest 48 atoms held, in a cell of 1.57 nm² by 25 Å, with a dipole correction. Its k-mesh is 2×2 shifted for structures and 2×2 shifted for energies, which are extrapolated from a Gaussian smearing of 0.2 eV. Each energy had a search for lower electronic states. rev-vdW-DF2's also tested for a magnet, and the other methods have spin only where it found one. Free molecules and solids were relaxed in rev-vdW-DF2 too, in cells and meshes of their own, and each method has one cutoff for them and the slab. Atoms count as bonded within 1.22 times the sum of their covalent radii plus 0.1 Å, and hollows of different stacking aren't told apart. Wavenumbers are with the slab held still, so by the reduced mass the stretch of a bond to one of its atoms is too low, by up to about half where that atom is much the lighter.", "search": "The learned potential PET-MAD relaxed 40 starts, which were made by docking it at random sites. It then tried 16 changes to the lowest. Another learned potential relaxed 96 more starts. DFT relaxed 4 of the proposed structures.", "known_errors": ["Against 9 binding energies of H, O and small molecules on Ru, Rh and Ir, derived from measurements, the mean absolute error was 0.33 eV (29% of the mean size) in rev-vdW-DF2, 0.49 (43%) in r²SCAN+rVV10, 0.33 (29%) in optB88-vdW and 0.29 (25%) in RPBE. In rev-vdW-DF2, all of them were too strong. RPBE's error is mostly that of NH₃ and two alkanes, which it binds too weakly or not at all. In rev-vdW-DF2, 7 differences between them of over 0.2 eV (0.61 on average) were 25% off, and 100% had the right sign. So rev-vdW-DF2 missed our pass mark (0.2 eV and 25%, with differences under 50% off and 85% right in sign). Trends between faces are barely tested. No measured case had a halogen, a precursor or a large ligand, or was on Mo or a compound.", "A random 75 early fragments were searched again, about three times as hard and from another seed. In rev-vdW-DF2 that found a state over 0.1 eV lower (3% of a mean formation energy) in 6 of them, by at most 0.8 eV. The larger ones among them had had about 50 to 65 starts on PET-MAD, where later ones have 112."], "first_starts_that_became_something_else_on_PET-MAD": {"SiHCH3* + H*": 4}, "formation_energy_eV": {"reaction": "CH4(g) + SiH4(g) → SiH2CH3* + 1.5 H2(g)", "rev-vdW-DF2": -1.34, "r²SCAN+rVV10": -1.58, "optB88-vdW": -1.2, "RPBE": -0.58, "range": "1.00 eV, 85% of their mean size (0.38 eV without RPBE)", "signs": "agree"}, "in_rev-vdW-DF2": {"bonded": "Si to 2 Ir; H to 1 Ir", "bonds_to_the_slab_Å": {"Si5–Ir(s)": [2.37, 2.45], "H6–Ir(s)": [1.71]}, "own_bonds_Å": {"C1–H2": 1.1, "C1–H3": 1.1, "C1–H4": 1.1, "C1–Si5": 1.88, "Si5–H6": 1.81, "Si5–H7": 1.51}, "bader_charge_e": 0.55, "bader_charges_e": {"C1": -0.72, "H2": 0.02, "H3": 0.03, "H4": 0.02, "Si5": 2.16, "H6": -0.3, "H7": -0.66}, "work_function_eV": {"clean": 4.95, "with_it": 4.68}, "d_band_centre_of_the_bonded_atoms_when_clean_eV": -2.11, "largest_move_of_a_slab_atom_Å": 0.36, "wavenumbers_cm-1": "66 117 183 189 228 309 437 606 654 708 746 827 881 1228 1395 1396 1684 2044 2930 3008 3014", "poses_and_their_eV_above_it_on_the_structures_mesh": [["Si to 2 Ir; H to 1 Ir", 0.0], ["Si to 2 Ir; H to 1 Ir", 0.08], ["Si to 1 Ir and 1 Si; H to 1 Si", 0.46], ["Si to 1 Ir and 1 Si; H to 1 Si", 0.47]], "structure_Å": "C1 0.00 0.00 2.70; H2 0.47 -0.57 3.52; H3 0.75 0.65 2.22; H4 -0.78 0.64 3.14; Si5 -0.77 -1.16 1.45; H6 0.32 -2.60 1.40; H7 -1.81 -1.99 2.17; Ir(s) -1.41 -0.36 -0.68; Ir(s) 0.64 -2.25 -0.24"}, "run_times": ["a search for a fragment's poses with the learned potential PET-MAD (103 atoms): 279 s on 16 vCPUs (Intel Xeon).", "relaxations with a learned potential, and not DFT (103 atoms): 18 s on one shared H100.", "rev-vdW-DF2 relaxation of a slab, 5 runs (96 to 103 atoms): 55 to 1,085 s each on 16 vCPUs (AMD EPYC, Intel Xeon).", "rev-vdW-DF2 single point on a slab, with a search for lower electronic states, 3 runs (96 to 103 atoms): 29 to 331 s each on 16 vCPUs (AMD EPYC).", "r²SCAN+rVV10 single point on a slab, with a search for lower electronic states, 2 runs (96 to 103 atoms): 116 to 146 s each on 16 vCPUs (AMD EPYC).", "optB88-vdW single point on a slab, with a search for lower electronic states, 2 runs (96 to 103 atoms): 31 to 97 s each on 16 vCPUs (AMD EPYC, Intel Xeon).", "RPBE single point on a slab, with a search for lower electronic states, 2 runs (96 to 103 atoms): 21 to 29 s each on 16 vCPUs (AMD EPYC).", "rev-vdW-DF2 force constants of an adsorbate by finite differences in the DFT code, 2 runs (103 atoms): 315 to 1,325 s each on 16 vCPUs (AMD EPYC, Intel Xeon)."]}